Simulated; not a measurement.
{"formula": "Pd2HfSn", "space_group": "Pmmn", "property": "optical response and colour of a metal", "method": {"name": "r²SCAN", "program": "dft", "known_error": "In our tests on 21 metals, its reflectance near 633 nm missed the measured one by 4 percentage points in the median, but by 19 to 28 in copper, TiN and AuAl₂, and in an earlier test by 38 in VN."}, "notes": ["The spectrum is that of independent particles, without local fields or spin–orbit coupling. The free electrons' damping isn't calculated, but taken as 0.1 eV. The transitions between bands are smeared by 0.1 eV, and their lifetimes, which would smooth peaks and dips, are left out.", "A reflectance is a flat surface's at normal incidence, and the colour is that of its mirror reflection in daylight. They and ε are means over polarisations. The film is free-standing and has that mean ε, and the sunlight is AM1.5G. The sphere is far smaller than the wavelength, and a value for a range is a mean over photon energy.", "The lowest plasmon is taken as the first energy at which ε₁ rises through zero with an ε₂ under 2, or under 5 if that zero is sharp. The strongest peak of energy loss can lie far higher. Over 8 eV ε₁ often grazes zero, so the plasmon can be many eV wide, and another zero could have counted. Its energy hasn't been tested against measurement."], "values": {"unscreened_plasma_energy_of_free_electrons_eV": 2.93, "least_unscreened_plasma_energy_over_polarisations_eV": 2.57, "polarisation_of_plasmon_and_onset": "along b", "lowest_plasmon_eV": 13.3, "interband_onset_eV": null, "reflectance_percent": {"450 nm": 47, "550 nm": 47, "633 nm": 51, "650 nm": 51}, "permittivity_at_633_nm": {"ε1": 4.4, "ε2": 20}, "interband_ε2": {"0.5 eV": 41, "0.75 eV": 26, "1 eV": 21, "1.25 eV": 24, "1.5 eV": 26, "2 eV": 20, "3 eV": 14, "5 eV": 13}, "colour_CIELAB": {"L*": 75, "a*": 3, "b*": 1, "C*": 3}, "sunlight_absorbed_by_an_opaque_piece_percent": 49, "daylight_through_a_10_nm_film_percent": 26, "width_of_hyperbolic_range_eV": 0.0, "absorption_of_a_small_sphere_in_water_um2_per_um3": {"400 to 700 nm": 13, "700 to 1350 nm": 4.4}, "mean_interband_ε2_from_800_to_2500_nm": 26}, "structure": {"origin_choice": 2, "cell": {"a": 4.782, "b": 6.107, "c": 4.831}, "sites": [["Pd", "4e", 0.25, 0.0011, 0.2061], ["Hf", "2a", 0.25, 0.25, 0.7233], ["Sn", "2b", 0.25, 0.75, 0.719]], "relaxed_in": "r²SCAN", "starting_structure": "a calculated one from the Alexandria database"}, "ground_state": {"method": "r²SCAN", "program": "dft", "energy_above_hull_meV_per_atom": 53, "magnetic_order": "none"}, "notes_on_the_results": {"notes": ["The free electrons' plasma energy is 2.93 eV (3.1 along a, 3.1 along b and 2.6 along c). The plasmon is given for light polarised along b, where the crystal conducts best. That polarisation's ε₁ first rises through zero at 0.70 eV, but with an ε₂ of 25 that is too damped to count as a plasmon. The lowest zero that is sharp, or has little loss, is the plasmon at 13.30 eV.", "Up to 8 eV, the mean ε₂ of the transitions between bands has local peaks of 42 at 0.4 eV and 28 at 1.4 eV. For light polarised along b, the ε₂ of the transitions between bands is already over 1 at 0.3 eV, the lowest energy that is looked at, so no onset is given. A clear window, in which it stays under 1 just above the plasmon, is looked for only where the plasmon lies under 5 eV.", "At 633 nm, depending on the polarisation, it reflects 51% along a, 46% along b and 55% along c, a contrast of 9 points.", "The absorption of a small sphere of it in water has no strong, clear peak between 0.5 and 5 eV, but rises to 38 μm² per μm³ by 5 eV. The sphere's plasmon needs ε₁ near −3.5 and a small ε₂.", "From 0.3 eV, the lowest energy that is looked at, to 0.69 eV, ε₁ is negative for one polarisation and positive for another, and that is the widest of several such stretches. But to count as hyperbolic it has to be larger in size than ε₂ in both, and no such range is 0.05 eV wide. Within that stretch it comes nearest at 0.38 eV, where ε is −25 + 51i along a, −23 + 50i along b and 26 + 59i along c."]}, "run_times": {"this_property": ["r²SCAN single point with independent-particle optics (8 atoms, 420 k-points, 210-point k-mesh for the optics, 149 bands, k·p interpolation between the k-points): 64 s on 4 vCPUs (AMD EPYC)."]}}